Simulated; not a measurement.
{"formula": "MgSiP2", "space_group": "Pna2_1", "property": "point defect", "of": {"defect": "Al on Si's site"}, "method": {"name": "HSE06 supercell at one k-point, with the atoms held where r²SCAN left them after a search in PBEsol, and corrected for its size", "program": "VASP 6.6.1, with our DFT code for the band gap and the permittivities, and pydefect 0.10.1 for the correction"}, "notes": ["Charges from +3 to −1 were calculated, in a supercell of 64 atoms whose images lie 12.2 Å apart. There, at one mean-value k-point, away from Γ, VASP relaxed 15 defect structures with PBEsol, and then, with r²SCAN, the best at each charge that the defect held. A relaxation stops, often at its first step in the second functional, once it is predicted to gain under 4 meV more in the first or 8 meV in the second, and that gain is counted. One that runs out of steps may have up to 50 meV left. The size correction (after Kumagai and Oba) uses a static permittivity of 9.7 to 10.4 by axis.", "This Al has no valence electron left to give once the defect's charge is −1, so at +1 the further holes are on the host's atoms. Only the nearest neighbours are listed, so longer bonds may be left out.", "The remaining notes are on the crystal's structure and ground state.", "The gap in r²SCAN is typically 20 to 30% too narrow, by our tests."], "caution": "Some of these results are doubtful; see the notes after them.", "structure": {"cell": {"a": 6.574, "b": 8.04, "c": 6.349}, "sites": [["Mg", "4a", 0.0881, 0.1205, 0], ["Si", "4a", 0.0694, 0.626, 0.0038], ["P", "4a", 0.0524, 0.6072, 0.3593], ["P", "4a", 0.1029, 0.1458, 0.3997]], "relaxed_in": "r²SCAN", "starting_structure": "a calculated one from the Alexandria database"}, "values": {"host_band_gap_eV": 2.54, "stable_charges": [1, -1], "further_charges_may_be_stable": true, "transition_levels": [{"charges": "+1/-1", "above_valence_band_eV": 0.1, "below_conduction_band_eV": 2.44}]}, "ground_state": {"method": "r²SCAN", "program": "our DFT code", "energy_above_hull_meV_per_atom": 0, "magnetic_order": "none"}, "notes_on_the_results": {"notes": ["VASP then ran HSE06 on three of the defect's structures and on the perfect cell, with the atoms held. Those are the states that were stable in r²SCAN or might become so, and the hybrid hasn't tested any other charge. The valence-band top is the perfect cell's highest level, moved by r²SCAN's step from its k-point to the true top, and the gap of 2.5 eV is HSE06's by our DFT code.", "As the Fermi level rises through the gap, the defect's charge goes from +1 to −1. (+1/−1) lies 0.10 eV above the valence-band top and 2.44 eV below the conduction-band bottom. It takes more than one electron at once, but there the charge 0 lies 0.03 eV higher by a hydrogen-like estimate, so near that a negative U isn't shown.", "Counting from the valence-band top, the study from r²SCAN's energies, in the same gap, has (+1/−1) at 0.11 eV.", "At a charge of −1, it has 4 P at 2.34 Å, where Si had 4 P at 2.24 to 2.27 Å. At a charge of +1, it has 4 P at 2.27 to 2.43 Å, where Si had 4 P at 2.24 to 2.27 Å, and lies 0.4 Å off the site, and one P atom has moved 1.1 Å off its site, and two P have formed a bond of 2.26 Å.", "The level (+1/−1) lies so near the valence-band top that the charge +1 may not be stable. HSE06 often makes so wide a gap too narrow, by a few tenths of an eV or, in the widest, by over 2 eV, so levels may lie further from one edge or both than is given, and one just inside the true gap may be missed.", "Another form of this crystal is 2 meV per atom lower, so this one may be unstable to a distortion that this supercell can't hold."], "on_the_method": {"known_error": "Only two deep acceptors' levels were checked, which were 0.06 and 0.13 eV deeper than measured."}}, "run_times": {"this_property": ["Our DFT code, r²SCAN single point (16 atoms, 36 k-points): 12 s on 4 vCPUs (AMD EPYC).", "Our DFT code, HSE06 single point with band energies (16 atoms, 36 k-points, bands at 6 k-points): 2.0 min on 16 vCPUs (AMD EPYC).", "Our DFT code, r²SCAN single point with band energies (16 atoms, 64 k-points, bands at 4 k-points): 15 s on 4 vCPUs (AMD EPYC).", "Our DFT code, r²SCAN DFPT Γ-point phonons, permittivity and Born charges with their ground state (16 atoms, 48 k-points, 180-point k-mesh for the density and further k-points of its own for the field's response): 90 s on 16 vCPUs (AMD EPYC).", "pydefect, finite-size charge corrections, 18 runs: 2 to 3 s each on 4 vCPUs, summing to 38 s.", "Its runs, timed or not, include those on the perfect crystal, and the semilocal search for the defect's structures."]}}